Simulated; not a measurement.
{"formula": "PaPuN2Se", "space_group": "I4mm", "property": "magnetic ground state among collinear orders", "method": {"name": "r²SCAN", "program": "dft", "known_error": "On compounds of Ce, Yb and the actinides in our tests, it told rightly whether a magnet has a net moment or is an antiferromagnet in 29 of 41, and gave moments to 30 of 43 that have no magnetic order."}, "notes": ["The moments are spins alone, and a site's is that within a sphere whose radius is about 0.4 of its atom's shortest bond.", "The values with spin–orbit coupling rest on a further run, with no atom moved and the spins started along c. All the others leave it out. A small change in an actinide's spin doesn't show that the coupling matters little.", "Few compounds of Pa have been made, so a missing competing phase is likelier than usual.", "A partly filled 5f shell has several states in r²SCAN, and a calculation can end in one that is up to 0.1 eV per atom above the lowest, with another gap and another ranking of the magnetic orders.", "The moments on plutonium are the spins alone, without the orbital moment, which opposes the spin and is usually as large or larger. The real moments on plutonium, and their order, may be quite different, or they may vanish. With five 5f electrons plutonium's real moment is about 1 μB at most, and with six it is zero, so a larger spin here doesn't mean a larger real moment.", "r²SCAN puts the filled 5f levels of plutonium too high and the empty ones too low, so the real gap may be much wider than r²SCAN's.", "The ground state's two gaps alone don't show whether spin–orbit coupling has inverted the bands.", "With spin–orbit coupling a gap in r²SCAN is usually too narrow, unless the bands are inverted, so it needn't be nearer the real one than the gap without."], "caution": "Some of these results are doubtful; see the notes after them.", "structure": {"cell": {"a": 3.892, "c": 12.227}, "sites": [["Pa", "2a", 0, 0, 0], ["Pu", "2a", 0, 0, 0.3101], ["N", "4b", 0, 0.5, 0.4168], ["Se", "2a", 0, 0, 0.6566]], "relaxed_in": "r²SCAN", "starting_structure": "a calculated one from the Alexandria database"}, "values": {"magnetic_order": "ferromagnetic", "kind_of_order_is_decided_in_this_method": false, "net_moment_μB_per_formula_unit": 5.0, "magnetisation_T": 0.63, "site_moments_μB": {"Pa": 0.12, "Pu": 4.22, "N": -0.06, "Se": -0.04}, "with_spin_orbit": {"sizes_of_spin_moments_μB": {"Pu": 4.01}, "net_spin_moment_μB_per_formula_unit": 4.82}, "without_it_on_the_same_k_points": {"sizes_of_spin_moments_μB": {"Pu": 4.22}, "net_spin_moment_μB_per_formula_unit": 5.0}, "list_of_orders_from_another_structure_or_filling": [{"order": "spins opposed in 3/4 of the Pu–Pu pairs at 3.87 Å and half at 6.72 Å", "energy_meV_per_magnetic_atom": -159}, {"order": "spins opposed in half of the Pu–Pu pairs at 3.87 Å and 1/4 at 6.72 Å", "energy_meV_per_magnetic_atom": -83}, {"order": "spins opposed in half of the Pu–Pu pairs at 3.87 Å and half at 6.72 Å", "energy_meV_per_magnetic_atom": -59}, {"order": "spins opposed in all of the Pu–Pu pairs at 3.87 Å and half at 6.72 Å", "energy_meV_per_magnetic_atom": -32}, {"order": "parallel spins", "energy_meV_per_magnetic_atom": 0}]}, "ground_state": {"method": "r²SCAN", "program": "dft", "energy_above_hull_meV_per_atom": 0}, "notes_on_the_results": {"notes": ["By their coarse meshes of k-points, the list's energies can be several meV off.", "The magnetic order is undecided, since an order that lay near or below parallel spins in rougher runs has no final run on this structure. The values are for the lowest that has one.", "This is the lowest state found from ten collinear starts. The list's distances and energies, per Pu, are from rougher runs with fewer k-points, on the structure to which parallel spins first relaxed. With the two compared states relaxed and with the full k-points, the best other state (spins opposed in half of the pairs at 3.87 Å and half at 6.72 Å) lies 23 meV per Pu higher. The list leaves out further states, from +8.4 up. In the list, the state at 0 is a metal.", "Parallel spins gain 207 meV per Pu on leaving the crystal's symmetry, under which the electrons share a degenerate level's orbitals equally. That comes from filling some of those orbitals rather than others, together with the distortion, and mostly from the filling if the atoms hardly move.", "Spin–orbit coupling, which the search of orders leaves out, splits an f shell's levels by itself, so the real crystal may gain nothing by distorting.", "A distortion to a lower symmetry strains the crystal by up to 2.0% and shifts atoms by up to 0.08 Å, which is averaged out in the structure that is given. Before that averaging, Pu has 4 N (1 at 2.30, 2 at 2.35 and 1 at 2.38 Å).", "Another order, which lay 83 meV per Pu below parallel spins in the rougher runs, has no final run on this state's structure. So their lead may be smaller.", "The list is from before parallel spins gained 207 meV per Pu, so its differences hold much of that gain, and aren't couplings of the spins."]}}